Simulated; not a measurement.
{"formula": "Ni13Rh2", "space_group": "P-1", "property": "magnetic ground state among collinear orders", "method": {"name": "r²SCAN", "program": "dft", "known_error": "On metals of V to Ni other than oxides and halides in our tests, it told rightly whether a magnet has a net moment or is an antiferromagnet in 82 of 96, made strong magnets' net moments 14% too large on average, and gave moments to 13 of 22 that have no magnetic order. Its competing phases and elements may have used any of our builds. Put on one zero, their energies agreed within 0.13 meV per atom in nine of ten, but about one magnetic run in fifty ended in another state."}, "notes": ["The moments are spins alone, and a site's is that within a sphere whose radius is about 0.4 of its atom's shortest bond.", "A label such as Ni1 counts that element's sites, in the structure's order.", "Moments that are too large can reverse the polarisation's sign, as they do in iron.", "In our tests r²SCAN made most magnetic metals' net moments too large, a few by over half. A weak moment can be several times too large, and even a large one may not be real."], "caution": "Some of these results are doubtful; see the notes after them.", "values": {"magnetic_order": "ferromagnetic", "kind_of_order_is_decided_in_this_method": true, "net_moment_μB_per_formula_unit": 11.69, "magnetisation_T": 0.82, "site_moments_μB": {"Ni1": 0.81, "Ni2": 0.84, "Ni3": 0.87, "Ni4": 0.87, "Ni5": 0.87, "Ni6": 0.84, "Ni7": 0.86, "Rh": 0.79}, "spin_polarisation_at_fermi_level_percent": -69, "list_of_orders": [{"order": "parallel spins", "energy_meV_per_magnetic_atom": 0}, {"order": "no moments", "energy_meV_per_magnetic_atom": 112}]}, "structure": {"cell": {"a": 4.33, "b": 6.132, "c": 6.624, "alpha": 108.18, "beta": 96.28, "gamma": 89.92}, "sites": [["Ni", "1a", 0, 0, 0], ["Ni", "2i", 0.136, 0.2722, 0.8081], ["Ni", "2i", 0.2018, 0.405, 0.1969], ["Ni", "2i", 0.2727, 0.5352, 0.6033], ["Ni", "2i", 0.3339, 0.6674, 0.9981], ["Ni", "2i", 0.4007, 0.7958, 0.3941], ["Ni", "2i", 0.4679, 0.9355, 0.805], ["Rh", "2i", 0.0687, 0.1383, 0.3986]], "relaxed_in": "r²SCAN", "starting_structure": "a calculated one from the Alexandria database"}, "ground_state": {"method": "r²SCAN", "program": "dft", "energy_above_hull_meV_per_atom": 7}, "notes_on_the_results": {"notes": ["By their coarse meshes of k-points, the list's energies can be several meV off.", "The polarisation is averaged over about 0.1 eV, and is negative since it favours the minority spin.", "This is the lowest state found from 13 collinear starts. The list's distances and energies, per Ni or Rh atom, are from rougher runs with fewer k-points, on the structure relaxed from parallel spins. With the two compared states relaxed and with the full k-points, the best other state lies 109 meV per Ni or Rh atom higher.", "The ground state leaves out spin–orbit coupling, which is strong on Rh, and can change or remove the moments, and with them the order and any gap."]}}